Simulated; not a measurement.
{"formula": "C12H16BrNO3", "space_group": "P-1", "property": "refractive index and optical absorption", "method": {"name": "r²SCAN+rVV10 by independent particles, moved to HSE06's gap, without excitons, local fields, phonons or spin–orbit coupling", "program": "dft", "known_error": "In our tests on three crystals of molecules or rare-gas atoms the refractive index was 6 to 9% too high, partly because their relaxed cells are denser than the measured ones."}, "notes": ["Local fields, which are strong in a molecule or a molecular ion, would lower the index most along its bonds, and can halve the birefringence, though they hardly changed a carbonate's.", "The onsets rest on HSE06's gap, which is too narrow in such crystals, and leave out excitons, which lower a real edge and so take back much of that error, or reverse it. In our two tests, that gap lay 0.3 and 0.4 eV above the measured edge of absorption.", "The remaining notes are on the crystal's structure and ground state.", "In a crystal of molecules, the gap in r²SCAN+rVV10 was typically 35 to 45% narrower than by G₀W₀ in our tests."], "structure": {"cell": {"a": 7.975, "b": 9.009, "c": 9.109, "alpha": 71.52, "beta": 86.9, "gamma": 72.32}, "sites": [["C", "2i", -0.0028, 0.2961, 0.489], ["C", "2i", 0.0598, 0.2252, 0.2397], ["C", "2i", 0.1364, 0.2324, 0.3853], ["C", "2i", 0.1976, 0.4938, 0.2618], ["C", "2i", 0.2628, 0.0672, 0.4737], ["C", "2i", 0.2844, 0.7495, 0.1748], ["C", "2i", 0.3067, 0.7823, 0.0008], ["C", "2i", 0.3759, 0.3383, 0.9309], ["C", "2i", 0.4282, 0.7884, 0.2458], ["C", "2i", 0.4143, 0.3554, 0.7632], ["C", "2i", 0.4932, 0.7271, 0.9601], ["C", "2i", 0.5085, 0.5009, 0.295], ["H", "2i", -0.014, 0.1362, 0.2736], ["H", "2i", 0.0288, 0.6562, 0.8266], ["H", "2i", 0.0589, 0.3008, 0.5907], ["H", "2i", 0.083, 0.7869, 0.4722], ["H", "2i", 0.0903, 0.5829, 0.5726], ["H", "2i", 0.1642, 0.1834, 0.1662], ["H", "2i", 0.1503, 0.81, 0.1981], ["H", "2i", 0.1936, -0.025, 0.5123], ["H", "2i", 0.2214, 0.7342, 0.9516], ["H", "2i", 0.2398, 0.3834, 0.9591], ["H", "2i", 0.3212, 0.0742, 0.5757], ["H", "2i", 0.2968, 0.3776, 0.6942], ["H", "2i", 0.3677, 0.0278, 0.4001], ["H", "2i", 0.4025, 0.7825, 0.3659], ["H", "2i", 0.4439, 0.9071, 0.1796], ["H", "2i", 0.482, 0.2597, 0.1609], ["O", "2i", 0.0518, 0.5698, 0.2003], ["O", "2i", 0.2556, 0.3373, 0.346], ["O", "2i", 0.4136, 0.6419, 0.6415], ["N", "2i", 0.3279, 0.5704, 0.2516], ["Br", "2i", 0.2083, 0.025, 0.8979]], "relaxed_in": "r²SCAN+rVV10", "starting_structure": "a measured one from the Crystallography Open Database"}, "values": {"refractive_index_at_long_wavelengths": 1.68, "electronic_permittivity": 2.82, "refractive_index_at_589_nm": 1.7, "refractive_index_at_589_nm_by_polarisation": {"at 22° from c": 1.59, "at 33° from a": 1.68, "at 59° from a": 1.84}, "birefringence_at_long_wavelengths": 0.221, "birefringence_at_589_nm": 0.245, "abbe_number": 40, "onset_of_direct_absorption_at_1_per_μm_eV": 4.93, "onset_above_band_gap_eV": 0.05, "onset_of_direct_absorption_at_10_per_μm_eV": 4.97, "direct_absorption_at_589_nm_per_μm": 0, "efficiency_of_an_ideal_solar_cell_0.5_μm_thick_by_direct_absorption_percent": 0.0}, "ground_state": {"method": "r²SCAN+rVV10", "program": "dft", "energy_above_hull_meV_per_atom": 197, "magnetic_order": "none"}, "notes_on_the_results": {"notes": ["Every transition is moved up by 1.02 eV, which makes the least direct gap 4.90 eV, as in HSE06. The band gap in HSE06 is 4.87 eV, and without phonons nothing is absorbed between the two.", "The transition across r²SCAN+rVV10's least direct gap, at Γ, is forbidden or nearly so: its Kane energy 2|p|²/m is under 0.01 eV. The first transition at that point whose mean Kane energy is 1 eV or more lies 1.13 eV higher. But absorption is strong just above that gap, so the transition across the least direct gap doesn't describe the edge.", "Some polarisation reaches 1 per μm at 4.92 eV, and at 5.69 eV all of them do, a spread of 0.77 eV. The first polarisation lies at 51° from c and the last at 13° from b, 78° apart. In between, the strongest absorption falls back to 0.17 per μm, at 5.39 eV.", "Up to 12 eV, the mean ε₂, smoothed by 0.1 eV, has 5 peaks, of which the lowest in energy and the most prominent are 1.2 at 5.1 eV, 2.0 at 6.2 eV, 1.6 at 6.6 eV and 1.3 at 7.2 eV.", "The remaining notes are on the crystal's structure and ground state.", "Its volume ends 6% smaller than in the measured structure from which it began. The calculation leaves out thermal and zero-point expansion."]}, "run_times": {"this_property": ["HSE06 single point with band energies (66 atoms, 12 k-points, bands at 6 k-points): 36 s on 16 vCPUs (Intel Xeon).", "r²SCAN+rVV10 single point with independent-particle optics (66 atoms, 36 k-points, 244 bands, k·p interpolation between the k-points): 33 s on 16 vCPUs (AMD EPYC).", "r²SCAN+rVV10 single point with independent-particle optics (66 atoms, 36 k-points, 1 k-point for the optics, 96 empty bands): 30 s on 16 vCPUs (AMD EPYC).", "Together these used 26 vCPU-minutes."]}}